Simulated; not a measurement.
{"material": "amorphous SiO₂/largely crystalline HfO₂ with an oxide layer of 50% Ba and 50% Sc", "family": "dipole layers between amorphous silica and largely crystalline hafnia", "design": {"dopant": "Sc", "codopant": "Ba", "share": 50}, "added_cations_1e14_per_cm2": {"Ba": 3.63, "Sc": 3.63}, "method": "Learned potentials made this structure. NEP89 quenched the two films, and PET-MAD relaxed them, and then, with every mass set to 25 u, melted the middle of the stack at 5000 K, held it at 3200 K for 4.5 ps, cooled it to 1400 K in 9 ps and then to 100 K, and relaxed it. r²SCAN at 500 eV (PAW, Γ point, dipole correction) then relaxed it for up to 12 steps, towards 0.12 eV/Å. Atoms tagged 0 stayed where the potentials put them, and those tagged 2 moved as one body. The undoped stacks' and crystalline oxides' values were calculated beforehand in the DFT code, with the same PAW files. A threshold shift is the vacuum step of a blank, which is the same stack with a layer of HfO₂, less this stack's.", "check_against_measurements": "This method missed its check: for six elements, differences between mean shifts were 0.32 V off, where 0.25 was allowed and predicting no change gives 0.44. That supports a large change's direction, and not its size. The other quantities are unchecked. No measured shift was compared for Ba. Measured with Sc alone, in other stacks: −0.05 V for a whole film of its oxide, with fixed charge taken out (Adachi et al., ECS Transactions 11(4), 157, 2007).", "limits": "There is no silicon channel, gate metal or fixed charge, and the layer was put at the interface by hand. The potentials have no explicit long-range electrostatics. PET-MAD's energies favour large dipoles more than r²SCAN's do, so it probably exaggerates differences between layers. The slab's free faces can set its gap. The melt's height is fixed by an assumed volume for each oxide, which the added thickness mostly repeats.", "note": "This is one small glass. Its step scatters from glass to glass by 0.6 to 1.2 V, depending on the layer, so only the mean of many is a prediction. A state's shares are as the DFT code divides it among the atoms, and another division would give other shares.", "zero_of_the_shifts": "The blank only adds HfO₂ to HfO₂, which should shift nothing, yet its vacuum step lies 0.26 ± 0.05 V from that of the stack with no layer, for an unknown cause. So the zero of these shifts is unsure by about that much, and those from the blank were mostly more negative than the measured ones.", "threshold_shift_of_all_cells_V": {"mean": -0.88, "standard_error": 0.081, "cells": 128, "mean_from_the_stack_with_no_layer": -0.615}, "r2SCAN": {"vacuum_step_hafnia_less_silica_eV": -1.217, "slab_gap_eV": 4.221, "highest_filled_state_shares": {"O": 0.94, "Si": 0.01, "Hf": 0.02, "Ba": 0.03, "Sc": 0.01}, "lowest_empty_state_shares": {"O": 0.39, "Si": 0.0, "Hf": 0.6, "Ba": 0.0, "Sc": 0.01}, "threshold_shift_V": -0.786, "largest_force_left_eV_per_angstrom": 0.087, "dopants": {"Ba": {"effective_coordination_number": 5.65, "oxygen_bond_angstrom": 2.702, "share_of_its_oxygens_on_Si": 0.62, "share_of_its_oxygens_on_Hf": 0.52}, "Sc": {"effective_coordination_number": 4.99, "oxygen_bond_angstrom": 2.077, "share_of_its_oxygens_on_Si": 0.21, "share_of_its_oxygens_on_Hf": 0.84}}, "Si_O_Si_bridges": 42, "oxygens_on_one_Si": 12, "O_O_bonds": 0}, "structure_from_the_learned_potentials": {"cell_angstrom": [10.5, 10.5, 30.0], "elements": "O O Si O Si Si Si O O O O Si O O O O O O O Si O Si O Si O Si Si O O Si O Si O O O O O Si O O Si O Si Si O O Si O O O O Si Si O O O Si O Si O O O O O O O O Si O Si Si O Hf O O Hf O Hf O O Hf O Hf O O O O O Hf Hf O O Hf O O O O Hf O O Hf O O O O O O O Hf Hf O O O O Hf O Hf O Hf Hf O O Hf Hf Hf O O Hf O O Hf O Hf O O O O Hf O Hf O O O O Ba Sc O O Ba O Sc O Ba O O Ba O O Sc O O Sc", "tags": "011100011011011010010101011011011011110001000101111110110001100010011101221111111222212112211211212112111122122121222221122211212222211122112121111111111111111111", "positions_angstrom": [[1.367, 3.552, 9.32], [1.94, 5.344, 11.144], [7.066, 4.633, 9.784], [4.848, 4.196, 12.813], [2.68, 0.043, 7.524], [1.785, 3.06, 7.823], [7.221, 2.867, 6.208], [4.67, 9.278, 13.643], [8.608, 8.445, 10.848], [1.906, 1.447, 7.756], [6.241, 8.751, 11.584], [4.816, 8.402, 12.296], [5.672, 4.278, 8.911], [3.696, 7.371, 18.618], [4.836, 6.805, 12.623], [3.459, 10.0, 8.87], [1.735, 3.12, 12.184], [0.466, 3.497, 6.898], [2.461, 7.602, 8.85], [2.984, 2.49, 16.204], [6.526, 1.433, 5.807], [4.346, 7.55, 17.082], [8.234, 2.994, 7.56], [7.419, 9.548, 10.862], [9.153, 5.465, 6.83], [5.821, 5.511, 12.615], [10.459, 0.612, 12.572], [6.089, 9.77, 7.041], [7.735, 0.332, 11.797], [7.047, 1.6, 12.602], [8.081, 5.749, 9.149], [10.218, 8.598, 10.873], [3.891, 1.781, 12.758], [5.876, 3.805, 6.421], [2.216, 2.181, 14.722], [0.141, 7.084, 11.117], [6.513, 5.332, 11.147], [2.169, 3.803, 10.736], [10.291, 7.312, 8.143], [7.688, 7.738, 7.619], [4.943, 3.433, 7.732], [1.59, 0.615, 12.755], [8.811, 6.591, 7.951], [9.366, 3.856, 6.678], [3.839, 0.305, 6.377], [3.752, 8.539, 11.038], [5.399, 0.698, 6.773], [3.714, 3.315, 10.58], [9.953, 4.505, 11.571], [6.865, 5.583, 13.81], [3.289, 7.369, 15.906], [0.531, 5.712, 11.895], [9.086, 3.143, 11.466], [5.242, 8.067, 8.831], [8.067, 3.392, 10.219], [1.726, 3.127, 17.01], [3.756, 8.474, 9.402], [8.5, 3.417, 5.289], [6.584, 8.789, 8.208], [5.993, 2.157, 11.464], [0.493, 6.015, 13.444], [1.533, 9.385, 7.228], [3.312, 3.668, 7.521], [7.314, 9.8, 9.257], [6.416, 1.319, 14.039], [0.505, 9.265, 9.621], [5.182, 1.82, 7.964], [2.357, 1.968, 13.139], [10.026, 1.764, 11.471], [4.639, 2.897, 11.862], [1.046, 8.33, 8.407], [10.36, 9.538, 12.167], [8.406, 9.668, 23.177], [4.908, 0.604, 24.704], [5.381, 6.287, 17.283], [7.903, 0.456, 18.388], [1.381, 9.527, 21.051], [5.004, 5.728, 19.254], [4.89, 9.107, 16.828], [9.9, 1.218, 19.177], [10.258, 2.768, 20.533], [10.154, 5.536, 22.896], [1.402, 4.417, 23.181], [3.156, 0.28, 22.892], [3.154, 5.528, 22.886], [10.342, 8.43, 15.633], [10.156, 0.286, 22.884], [8.402, 4.008, 20.939], [9.962, 7.53, 17.404], [6.656, 7.004, 24.278], [1.404, 0.602, 24.705], [3.099, 9.855, 19.03], [9.385, 10.279, 15.774], [1.401, 3.044, 24.655], [4.826, 7.022, 20.777], [10.087, 3.889, 18.862], [4.901, 3.046, 24.659], [8.335, 5.253, 19.012], [3.154, 3.002, 22.699], [3.55, 1.084, 16.79], [6.524, 2.942, 20.544], [8.403, 5.856, 24.711], [8.691, 9.351, 17.531], [1.666, 6.968, 20.577], [1.289, 4.138, 21.019], [8.606, 6.01, 17.203], [10.154, 8.259, 22.698], [6.655, 8.257, 22.694], [6.536, 8.378, 20.589], [10.156, 7.006, 24.283], [4.905, 5.855, 24.7], [6.371, 9.705, 19.076], [10.156, 3.01, 22.697], [6.562, 4.131, 18.872], [3.156, 7.001, 24.274], [3.155, 8.254, 22.69], [10.157, 1.752, 24.279], [6.657, 0.285, 22.887], [6.656, 1.75, 24.282], [3.17, 3.088, 20.502], [7.586, 1.411, 20.138], [8.406, 0.603, 24.705], [1.405, 9.668, 23.176], [3.156, 1.751, 24.283], [10.382, 8.106, 20.65], [4.922, 4.211, 21.071], [8.405, 8.298, 24.651], [3.222, 8.335, 20.477], [4.904, 8.296, 24.648], [8.407, 3.044, 24.653], [4.905, 4.413, 23.18], [6.656, 5.532, 22.889], [8.406, 4.42, 23.183], [4.714, 1.899, 19.732], [9.793, 6.485, 19.629], [4.858, 9.508, 21.13], [1.407, 8.296, 24.649], [4.906, 9.667, 23.176], [0.3, 8.775, 18.816], [4.75, 0.282, 18.314], [1.407, 5.855, 24.706], [8.476, 9.023, 20.976], [6.65, 3.006, 22.702], [7.005, 6.631, 19.648], [6.518, 3.796, 15.772], [1.211, 0.036, 19.023], [1.644, 1.83, 20.069], [0.677, 0.405, 16.957], [8.667, 7.324, 13.725], [6.308, 0.91, 17.126], [10.488, 2.25, 17.442], [8.761, 1.551, 16.722], [2.139, 5.342, 15.266], [0.979, 6.277, 17.46], [7.709, 9.45, 14.95], [2.37, 9.593, 15.206], [9.87, 0.739, 14.051], [4.097, 3.586, 15.929], [1.303, 5.496, 19.242], [8.134, 2.821, 12.761], [3.216, 4.606, 19.181], [5.975, 10.191, 15.192]]}, "structure_after_r2SCAN": {"cell_angstrom": [10.5, 10.5, 30.0], "elements": "O O Si O Si Si Si O O O O Si O O O O O O O Si O Si O Si O Si Si O O Si O Si O O O O O Si O O Si O Si Si O O Si O O O O Si Si O O O Si O Si O O O O O O O O Si O Si Si O Hf O O Hf O Hf O O Hf O Hf O O O O O Hf Hf O O Hf O O O O Hf O O Hf O O O O O O O Hf Hf O O O O Hf O Hf O Hf Hf O O Hf Hf Hf O O Hf O O Hf O Hf O O O O Hf O Hf O O O O Ba Sc O O Ba O Sc O Ba O O Ba O O Sc O O Sc", "tags": "011100011011011010010101011011011011110001000101111110110001100010011101221111111222212112211211212112111122122121222221122211212222211122112121111111111111111111", "positions_angstrom": [[1.367, 3.552, 9.32], [1.96, 5.334, 11.15], [7.058, 4.638, 9.772], [4.776, 4.145, 12.724], [2.68, 0.043, 7.524], [1.785, 3.06, 7.823], [7.221, 2.867, 6.208], [4.606, 9.286, 13.556], [8.592, 8.386, 10.786], [1.906, 1.447, 7.756], [6.247, 8.681, 11.566], [4.808, 8.358, 12.263], [5.672, 4.278, 8.911], [3.534, 7.316, 18.322], [4.821, 6.773, 12.62], [3.459, 10.0, 8.87], [1.725, 3.088, 12.123], [0.466, 3.497, 6.898], [2.461, 7.602, 8.85], [2.884, 2.402, 16.047], [6.526, 1.433, 5.807], [4.235, 7.506, 16.808], [8.234, 2.994, 7.56], [7.412, 9.5, 10.849], [9.153, 5.465, 6.83], [5.766, 5.449, 12.583], [10.435, 0.596, 12.431], [6.089, 9.77, 7.041], [7.724, 0.3, 11.754], [7.039, 1.59, 12.517], [8.081, 5.749, 9.149], [10.196, 8.562, 10.84], [3.875, 1.695, 12.611], [5.876, 3.805, 6.421], [2.162, 2.027, 14.57], [0.151, 7.054, 11.036], [6.492, 5.338, 11.123], [2.18, 3.802, 10.711], [10.291, 7.312, 8.143], [7.688, 7.738, 7.619], [4.943, 3.433, 7.732], [1.572, 0.553, 12.531], [8.811, 6.591, 7.951], [9.366, 3.856, 6.678], [3.839, 0.305, 6.377], [3.74, 8.513, 11.023], [5.399, 0.698, 6.773], [3.705, 3.286, 10.494], [9.961, 4.472, 11.472], [6.812, 5.445, 13.77], [3.216, 7.328, 15.601], [0.511, 5.688, 11.835], [9.086, 3.116, 11.374], [5.242, 8.067, 8.831], [8.044, 3.386, 10.158], [1.608, 3.069, 16.802], [3.756, 8.474, 9.402], [8.5, 3.417, 5.289], [6.584, 8.789, 8.208], [6.003, 2.151, 11.367], [0.403, 5.986, 13.378], [1.533, 9.385, 7.228], [3.312, 3.668, 7.521], [7.314, 9.8, 9.257], [6.361, 1.34, 13.932], [0.505, 9.265, 9.621], [5.182, 1.82, 7.964], [2.343, 1.876, 12.995], [10.002, 1.731, 11.314], [4.626, 2.844, 11.769], [1.046, 8.33, 8.407], [10.285, 9.5, 12.136], [8.217, 9.629, 22.878], [4.719, 0.564, 24.405], [5.264, 6.248, 17.017], [7.775, 0.395, 18.155], [1.197, 9.489, 20.763], [4.832, 5.68, 18.964], [4.778, 9.06, 16.618], [9.738, 1.183, 18.911], [10.07, 2.742, 20.246], [9.964, 5.497, 22.596], [1.212, 4.378, 22.882], [2.967, 0.241, 22.593], [2.965, 5.488, 22.587], [10.212, 8.406, 15.388], [9.967, 0.246, 22.585], [8.227, 3.99, 20.643], [9.81, 7.482, 17.141], [6.467, 6.964, 23.978], [1.215, 0.563, 24.406], [2.928, 9.791, 18.761], [9.268, 10.241, 15.533], [1.212, 3.005, 24.356], [4.64, 6.968, 20.495], [9.911, 3.852, 18.564], [4.712, 3.006, 24.36], [8.162, 5.216, 18.707], [2.964, 2.962, 22.4], [3.415, 0.999, 16.643], [6.352, 2.915, 20.252], [8.214, 5.816, 24.412], [8.545, 9.297, 17.272], [1.471, 6.924, 20.281], [1.102, 4.106, 20.726], [8.455, 5.963, 16.9], [9.965, 8.22, 22.399], [6.466, 8.218, 22.395], [6.36, 8.308, 20.309], [9.966, 6.967, 23.984], [4.716, 5.815, 24.401], [6.253, 9.64, 18.821], [9.967, 2.97, 22.398], [6.401, 4.078, 18.567], [2.967, 6.961, 23.974], [2.966, 8.214, 22.391], [9.967, 1.713, 23.98], [6.468, 0.245, 22.588], [6.467, 1.711, 23.983], [2.99, 3.062, 20.212], [7.426, 1.387, 19.886], [8.217, 0.563, 24.406], [1.216, 9.628, 22.877], [2.966, 1.711, 23.984], [10.203, 8.074, 20.351], [4.748, 4.183, 20.773], [8.215, 8.258, 24.351], [3.038, 8.272, 20.186], [4.715, 8.256, 24.349], [8.218, 3.005, 24.353], [4.715, 4.373, 22.881], [6.467, 5.493, 22.59], [8.216, 4.38, 22.883], [4.546, 1.868, 19.483], [9.604, 6.469, 19.308], [4.674, 9.469, 20.815], [1.218, 8.257, 24.35], [4.717, 9.627, 22.877], [0.154, 8.738, 18.532], [4.609, 0.214, 18.148], [1.218, 5.816, 24.407], [8.295, 8.988, 20.676], [6.461, 2.966, 22.402], [6.832, 6.568, 19.38], [6.466, 3.62, 15.653], [1.055, 0.009, 18.761], [1.47, 1.806, 19.79], [0.532, 0.376, 16.718], [8.54, 7.23, 13.602], [6.16, 0.866, 16.927], [10.34, 2.216, 17.17], [8.601, 1.503, 16.478], [2.113, 5.25, 15.095], [0.841, 6.245, 17.179], [7.609, 9.446, 14.687], [2.231, 9.533, 15.016], [9.868, 0.803, 13.904], [4.012, 3.477, 15.774], [1.124, 5.444, 18.954], [8.148, 2.79, 12.676], [3.04, 4.569, 18.892], [5.874, 10.17, 15.046]]}, "run_times": ["melt and quench of 2 cells with the learned potential PET-MAD, 64 runs (162 atoms): 1,989 to 7,762 s each on 4 vCPUs (AMD EPYC, Intel Xeon).", "r²SCAN relaxation, 128 runs (162 atoms): 109 to 644 s each on 16 vCPUs (AMD EPYC, Intel Xeon).", "HSE06 single point, 4 runs (162 atoms): 524 to 730 s each on 16 vCPUs (AMD EPYC)."]}